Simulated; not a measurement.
{"property": "capture of carriers at a defect's level", "host": "orthorhombic Si₂N₂O", "formula": "Si2N2O", "space_group": "Cmc2_1", "defect": "a vacancy of Si", "symbol": "v_Si", "level": "(-3/-4)", "series": ["Capture at the levels of v_Si in orthorhombic Si₂N₂O", "Capture at the (-3/-4) level of v_Si in orthorhombic Si₂N₂O, alone and with a neighbouring defect", "Capture at the (-3/-4) level of defects on a site of Si in orthorhombic Si₂N₂O", "Capture at the (-3/-4) level of a vacancy on a cation's site, in several hosts"], "method": "Every value is calculated by DFT, and not measured, in our plane-wave PAW DFT code. Each is under its method's name: the screened hybrid HSE06; DD-r²SCAN, which is r²SCAN with a share of 1/ε∞ = 0.311 of unscreened exact exchange; the middle-range hybrid HISS; or plain r²SCAN, whose gap is too narrow. The cell has 160 sites, on r²SCAN's lattice, with one mean-value k-point and smooth cutoffs centred on 510 eV (HSE06 and HISS) and 540 eV (DD-r²SCAN and r²SCAN). Each charge's start came from a search of many sites, shapes and spins in r²SCAN and HSE06, on an earlier build. HSE06 relaxed those starts. To find two states that a downhill path joins, one charge's structure is then given the other charge and relaxed. Each method relaxed both states at those spins, and followed each along the line through the minima, with closed shells kept unpolarised. Lower electronic states were searched for at both minima's structures, and not at the other points. The points take a looser SCF tolerance than the default, which moved a test's energy by under 0.2 meV. Where the carrier leaves its orbital on the defect, the difference of the two curves is extended as a straight line. Levels have Kumagai and Oba's correction (Phys. Rev. B 89, 195205), and count from that method's own band edges. The ions beyond the cell are added, as a second vibration that a point charge displaces, to the relaxation energies, Huang–Rhys factors, light, barriers and cross-sections. Cross-sections follow Alkauskas, Yan and Van de Walle (Phys. Rev. B 90, 075202), on each method's anharmonic curves. All take HSE06's electron–phonon coupling with the bands within 26 meV of the edge, uncorrected for the cell's charge, and a point charge's Sommerfeld factor at HSE06's harmonic mean mass. That analysis is by our own code. There is no spin–orbit coupling, dispersion term, vibrational entropy or narrowing of the gap by vibrations.", "lab_check": {"result": "This kind missed most of the marks that were set before it was compared with measurements. Only its levels passed. The figures are HSE06's, mostly for Si, Ge and GaN, and no gate oxide or silicon nitride was checked.", "levels": "Passed in HSE06 and DD-r²SCAN, and missed in the other two. 55 of 57 were found, and missed by 0.13 eV on average (10% of the gap), and by up to 0.67. DD-r²SCAN's missed by 0.13, HISS's by 0.18 and r²SCAN's by 0.28. Differences within a host missed by 0.14 eV, which is 90% of their mean size, though those over 0.2 eV had the right sign in 93% of pairs. The only three in oxides (Ga₂O₃ and ZnO) were all about 0.4 eV too shallow (34 to 71% of their depth). HSE06's gaps of GaN and AlN are 8% too narrow, and the other hybrids' 5 to 16% too wide. Oxides' gaps may be further off.", "relaxation_energies": "Missed. 20 were too large by 0.17 eV on average (53% of the measured mean), as an offset and not a factor, and the other hybrids' were larger still. In GaN about 0.07 eV of that comes from how the measured ones are defined. Changes within a host were good to 28%, and those over 0.1 eV had the right sign in 96% of pairs. Ten phonon energies were 37% too low, largely as they leave out the ions beyond the cell.", "light": "Missed. All 16 energies were too low, by 0.45 eV on average (17%; DD-r²SCAN's missed by 12% and HISS's by 11%) and by up to 1.3 in ZnO, though changes over 0.2 eV within a host all had the right sign. Ten widths in GaN were within 11% on average, but their order was unreliable.", "cross_sections": "Missed badly. 30 of 44 got a value. The 16 that release under three times their relaxation energy were off by a median factor of 10, and by up to 10⁵. The other 14 were off by a median factor of about 6,000, and by up to 10¹⁰ or more, nearly all too low, as were all 7 at attractive centres.", "barriers": "Missed. The cross-sections' own had a value for only 11, which missed by 0.02 eV on average, or as much as their size. Of the 16 classical barriers on the curves, 8 were under 0.1 eV, and the rest were 0.12 to 2.3 eV. So a high barrier or a small cross-section here doesn't show that the real capture is slow."}, "known_error": "A random sample, of 69 levels of 25 defects, was repeated in HSE06 in a cell about twice as large, at one k-point. In gaps over 2 eV the levels moved by 0.3% of the gap on average, the relaxation energies by 1.5% of their mean and the barriers by 5% of theirs. In narrower gaps those were 1.3%, 7% and 27%, the last mostly in a few cases. Cross-sections typically moved under twofold, but at worst by over 10⁵ (in Ge). By the later, fuller set of those repeats, about one in nine distances between the minima, and one in seven Huang–Rhys factors, moved by 10% or more. Searching 26 crossings in all coordinates changed their barriers by about 20% of their mean, and lowered 5 by over 0.1 eV. In a small cell, VASP's HSE06 repeated 172 sums of the two relaxation energies to 0.3% of their mean in the wider gaps, and to 0.5% in the narrower. In one more it ended in another electronic state, and was 55% higher. A barrier that rests on an extended curve is rough. Searching 61 defects again, with three times the random moves, found a lower state at 7 of their 183 stable charges (4%).", "definitions": "Q is the mass-weighted distance along the straight line from the higher charge's minimum (x = 0) to the lower's (x = 1). A charge's relaxation energy is its energy at the other's structure above its own minimum. Its phonon energy is from the cell's curvature along Q about that minimum, and its Huang–Rhys factor counts the phonons in its relaxation. A barrier on the curves is the least classical energy at which the two states meet, with the carrier at its band's edge. Tunnelling or a crossing off the line can make a real activation energy far lower, and a repulsive centre's field adds to it. Marcus's is (released − λ)²/4λ, for the mean relaxation energy λ, where the two are within twofold. A capture is inverted if it releases more than the final charge's relaxation energy. Light's energies are vertical ones, between the level and that band's edge. They're given where they lie in the gap and both charges keep the carrier on the defect, and don't show that it glows. A width is at half height, for a Gaussian. It takes one vibration along the line for all those in the cell, and so is narrower than they would give wherever soft and stiff ones both take part. A cross-section is for direct capture by many phonons alone, into one final structure, and is the coefficient over √(3kT/m), with the density-of-states mass. It leaves out capture through excited or hydrogen-like states, other vibrations, Auger capture and light, so a real one can be far larger. The carrier is taken to be in its band, though many oxides trap holes by themselves. A host's atom between the sites, with an empty site beside it, has sometimes just swung aside by about 1 Å, with its bonds whole. A small v is a vacancy.", "notes_with_values_in_HSE06_unless_they_name_another_method": ["Some of these results are doubtful; see the notes after them."], "band_gap_eV": {"HSE06": 6.6, "DD-r²SCAN": 8.05, "HISS": 7.43, "r²SCAN": 5.63}, "level_above_valence_band_eV": {"HSE06": 4.45, "DD-r²SCAN": 5.44, "HISS": 5.03, "r²SCAN": 3.9}, "distance_between_the_minima_u½Å": {"HSE06": 1.68, "DD-r²SCAN": 1.59, "HISS": 1.6, "r²SCAN": 1.56}, "longest_move_of_an_atom_Å": {"HSE06": 0.24, "DD-r²SCAN": 0.2, "HISS": 0.2, "r²SCAN": 0.22}, "part_of_each_relaxation_energy_from_ions_beyond_the_cell_eV": 0.24, "states": [{"charge": -3, "net_spin_μB": 1, "structure_in_HSE06": "One Si lies between the sites, with 2 O at 1.66 to 1.67 Å and 2 N at 1.67 to 1.74 Å. A 4-fold site of Si is empty, 1.29 Å from the Si. A 4-fold site of Si is empty, 1.99 Å from the Si. The two empty sites are 2.94 Å apart.", "relaxation_energy_eV": {"HSE06": 0.87, "DD-r²SCAN": 1.02, "HISS": 1.04, "r²SCAN": 0.77}, "phonon_energy_meV": {"HSE06": 44, "DD-r²SCAN": 51, "HISS": 52, "r²SCAN": 44}, "Huang_Rhys_factor": {"HSE06": 16.0, "DD-r²SCAN": 17.0, "HISS": 17.0, "r²SCAN": 14.0}}, {"charge": -4, "net_spin_μB": 0, "structure_in_HSE06": "One Si lies between the sites, with 2 N at 1.59 to 1.78 Å and 2 O at 1.68 to 1.71 Å. A 4-fold site of Si is empty, 1.22 Å from the Si. A 4-fold site of Si is empty, 2.01 Å from the Si. The two empty sites are 2.94 Å apart.", "relaxation_energy_eV": {"HSE06": 0.98, "DD-r²SCAN": 1.11, "HISS": 1.12, "r²SCAN": 0.87}, "phonon_energy_meV": {"HSE06": 47, "DD-r²SCAN": 55, "HISS": 55, "r²SCAN": 47}, "Huang_Rhys_factor": {"HSE06": 18.0, "DD-r²SCAN": 18.0, "HISS": 18.0, "r²SCAN": 15.0}}], "electron_capture": {"reaction": "v_Si(-3) + e⁻ → v_Si(-4)", "centre": "repulsive", "energy_released_eV": {"HSE06": 2.15, "DD-r²SCAN": 2.6, "HISS": 2.4, "r²SCAN": 1.73}, "Marcus's_barrier_eV": {"HSE06": 0.41, "DD-r²SCAN": 0.56, "HISS": 0.4, "r²SCAN": 0.25}, "emitted_light_eV": {"HSE06": 1.17, "DD-r²SCAN": 1.5, "HISS": 1.27, "r²SCAN": 0.86}, "its_width_at_0_K_eV": {"HSE06": 0.61, "DD-r²SCAN": 0.66, "HISS": 0.66, "r²SCAN": 0.59}, "absorbed_light_that_frees_the_carrier_eV": {"HSE06": 3.01, "DD-r²SCAN": 3.63, "HISS": 3.44, "r²SCAN": 2.5}, "doubts_on_the_cross_section": "The coupling along the line is very weak, as it is where symmetry forbids it, so other vibrations, or a band just past the edge, may carry the capture. A point charge overstates the repulsion of so heavy or weakly screened a carrier.", "direct_multiphonon_cross_section_at_300_K_cm²": {"HSE06": "under 1e-24", "DD-r²SCAN": "under 1e-24", "HISS": "under 1e-24", "r²SCAN": "under 1e-24"}, "in_HSE06": {"coupling_eV_per_u½Å": 0.0001, "coupling_taken_at": "v_Si(-4)", "Sommerfeld_factor_at_300_K": 3.6e-09}}, "hole_capture": {"reaction": "v_Si(-4) + h⁺ → v_Si(-3)", "centre": "attractive", "energy_released_eV": {"HSE06": 4.45, "DD-r²SCAN": 5.44, "HISS": 5.03, "r²SCAN": 3.9}, "barrier_rests_on_an_extended_curve_in": "HSE06, DD-r²SCAN, HISS and r²SCAN", "barrier_on_the_curves_eV": {"HSE06": "over 2.5", "DD-r²SCAN": "over 2.5", "HISS": "over 2.5", "r²SCAN": "over 2.5"}, "Marcus's_barrier_eV": {"HSE06": "over 2.5", "DD-r²SCAN": "over 2.5", "HISS": "over 2.5", "r²SCAN": "over 2.5"}, "emitted_light_eV": {"HSE06": 3.58, "DD-r²SCAN": 4.42, "HISS": 3.99, "r²SCAN": 3.13}, "its_width_at_0_K_eV": {"HSE06": 0.55, "DD-r²SCAN": 0.6, "HISS": 0.6, "r²SCAN": 0.53}, "absorbed_light_that_frees_the_carrier_eV": {"HSE06": 5.43, "DD-r²SCAN": 6.55, "HISS": 6.16, "r²SCAN": 4.77}, "doubts_on_the_cross_section": "In HSE06 the capture releases over three times its relaxation energy, where one vibration gives far too little, and other routes usually take over. An attractive centre often captures much faster through its hydrogen-like states.", "direct_multiphonon_cross_section_at_300_K_cm²": {"HSE06": "under 1e-24", "DD-r²SCAN": "under 1e-24", "HISS": "under 1e-24", "r²SCAN": "under 1e-24"}, "in_HSE06": {"coupling_eV_per_u½Å": 0.035, "coupling_taken_at": "v_Si(-3)", "Sommerfeld_factor_at_300_K": 160.0}}, "agreement_between_methods": {"the_level_lies": {"in the gap's upper half": "HSE06, DD-r²SCAN, HISS and r²SCAN"}, "the_lower_barrier_on_the_curves_is": {"the electron's": "HSE06, DD-r²SCAN, HISS and r²SCAN"}, "the_electron's_capture_is": {"inverted": "HSE06, DD-r²SCAN, HISS and r²SCAN"}, "the_hole's_capture_is": {"inverted": "HSE06, DD-r²SCAN, HISS and r²SCAN"}, "range_of_λ_among_the_hybrids_as_percent_of_its_mean": 15}, "atoms_in_HSE06": {"orbital_that_takes_the_carrier": "By Löwdin's projections at x = 0.5 and one k-point, which can make like atoms differ, it has 57% on N1 (mostly p) and 21% on N3 (mostly p), and 1% on the half of the atoms that is furthest from the defect.", "bonds_and_near_distances_that_change_most_Å_from_-3_to_-4": ["N1–N3 2.765 → 2.979", "O2–N3 3.274 → 3.420", "N5–N3 3.084 → 3.225", "N1–Si1 1.666 → 1.593", "N1–Si3 1.655 → 1.587", "O2–Si1 1.672 → 1.708", "N2–Si1 1.744 → 1.777", "Si3–N6 1.729 → 1.761", "Si2–N3 1.638 → 1.610"], "shortest_distances_between_a_vacancy's_neighbours_Å": ["N–O 2.64 → 2.65 (2.72 in the perfect crystal)", "N–O 2.66 → 2.66 (2.72 in the perfect crystal)", "N–O 2.72 → 2.77 (2.77 in the perfect crystal)", "N–N 2.76 → 2.98 (2.79 in the perfect crystal)", "N–N 2.94 → 2.94 (2.79 in the perfect crystal)", "N–N 3.01 → 3.07 (2.85 in the perfect crystal)"], "columns": "atom | place at x = 0, in Å from the defect's middle | move to x = 1, in Å | moments at x = 0 and 1, in μB | Bader charges likewise", "nearest_atoms": ["Si1 | -0.41 0.05 0.35 | 0.02 -0.10 -0.02 | 0.05 0.00 | 3.27 3.25", "O1 | -1.42 -0.99 1.16 | -0.03 -0.02 0.06 | 0.01 0.00 | -1.68 -1.69", "N1 | 0.48 -0.79 -0.79 | -0.04 -0.02 -0.01 | 0.61 0.00 | -1.78 -2.33", "O2 | -1.46 0.98 -0.56 | -0.03 -0.01 0.08 | 0.01 0.00 | -1.68 -1.68", "N2 | 0.42 0.86 1.65 | 0.00 -0.03 -0.01 | 0.00 0.00 | -2.39 -2.38", "N3 | 0.49 0.63 -3.16 | -0.12 0.11 -0.18 | 0.16 0.00 | -2.19 -2.31", "N4 | 1.30 -2.12 1.78 | 0.05 -0.04 0.03 | 0.03 0.00 | -2.30 -2.32", "N5 | 1.36 2.13 -0.61 | 0.04 0.02 -0.02 | 0.00 0.00 | -2.31 -2.32", "Si2 | 1.43 1.85 -3.73 | -0.01 0.03 -0.05 | 0.02 0.00 | 3.22 3.22", "Si3 | 1.48 -1.96 -1.41 | -0.06 0.03 0.05 | 0.04 0.00 | 3.24 3.23", "N6 | 1.16 -2.13 -3.10 | 0.01 0.03 0.01 | 0.00 0.00 | -2.40 -2.40", "N7 | 1.16 2.04 -5.48 | 0.06 0.03 -0.06 | 0.01 0.00 | -2.39 -2.40"]}, "curves_in_HSE06": {"columns": "x | Q in u½Å | the cell's energy in eV above its own minimum, of v_Si(-3) | of v_Si(-4). Brackets mark a point that the curve leaves out, as one charge's electrons are changing their state there or before it, and a dash one that wasn't obtained.", "points": ["-1.92 | -3.23 | 2.599 | 6.090", "-1.42 | -2.39 | 1.403 | 4.218", "-0.94 | -1.58 | 0.605 | 2.728", "-0.46 | -0.78 | 0.146 | 1.565", "0.00 | 0.00 | 0.000 | 0.736", "0.25 | 0.42 | 0.041 | 0.416", "0.50 | 0.84 | 0.162 | 0.186", "0.75 | 1.26 | 0.359 | 0.047", "1.00 | 1.68 | 0.625 | 0.000", "1.43 | 2.41 | 1.240 | 0.143", "1.89 | 3.18 | (2.064) | 0.605", "2.34 | 3.94 | (3.101) | 1.407", "2.81 | 4.73 | – | 2.610"]}, "host_crystal": {"primitive_cell_Å": ["0.0000 0.0000 4.8559", "4.4423 2.7505 0.0000", "-4.4423 2.7505 0.0000"], "supercell_matrix": [[-2, 2, 1], [-2, -2, -1], [0, -2, 1]], "nearest_image_Å": 13.5, "means_over_directions_in_r²SCAN": {"optical_permittivity": 3.21, "static_permittivity": 5.98, "mean_longitudinal_optical_phonon_meV": 130}, "masses_of_one_band_and_valley_in_HSE06": {"electron": {"density_of_states": 0.46, "harmonic_mean": 0.46}, "hole": {"density_of_states": 2.3, "harmonic_mean": 2.3}}}, "notes_on_the_results": {"notes_with_values_in_HSE06_unless_they_name_another_method": ["In HSE06, DD-r²SCAN, HISS and r²SCAN the charge correction of v_Si(-4) is large or fits poorly, so the level is less sure."]}, "run_times": ["HSE06 relaxation and search for lower electronic states in our DFT code, 3 runs (159 atoms): 17 to 25 s each on one H100.", "HSE06 in our DFT code: both charges' relaxations, the points of both curves, and the searches for lower electronic states (159 atoms): 140 s on one H100.", "HSE06 relaxation of the perfect supercell, and band edges in the primitive cell, in our DFT code (160 atoms): 15 s on one H200.", "HSE06 electron–phonon couplings with the band edges in our DFT code (159 atoms): 122 s on one H100.", "DD-r²SCAN in our DFT code: both charges' relaxations, the points of both curves, and the searches for lower electronic states (159 atoms): 199 s on one H100.", "DD-r²SCAN relaxation of the perfect supercell, and band edges in the primitive cell, in our DFT code (160 atoms): 26 s on one H200.", "HISS in our DFT code: both charges' relaxations, the points of both curves, and the searches for lower electronic states (159 atoms): 185 s on one H100.", "HISS relaxation of the perfect supercell, and band edges in the primitive cell, in our DFT code (160 atoms): 36 s on one H200.", "r²SCAN in our DFT code: both charges' relaxations, the points of both curves, and the searches for lower electronic states (159 atoms): 752 s on 32 vCPUs (AMD EPYC 9755).", "r²SCAN relaxation of the perfect supercell, and band edges in the primitive cell, in our DFT code (160 atoms): 18 s on 32 vCPUs (AMD EPYC)."]}